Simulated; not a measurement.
{"material": "amorphous Sb₂₇Te₅₀Se₂₃", "family": "selector and phase-change alloys", "design": {"base": "Te", "second": "Sb", "second_percent": 27, "third": "Se", "third_percent": 23, "fourth": null, "fourth_percent": 0}, "nominal_atomic_percent": {"Sb": 27.0, "Se": 23.0, "Te": 50.0}, "method": "One cell of this glass, which learned potentials quenched from the melt and DFT then relaxed. One cell's values scatter about the glass's. The melts were cooled under a load, which was chosen to bring six trial glasses near their measured densities. So fast a quench leaves more disorder than a real glass has, and the composition may really crystallise or unmix. VASP then calculated the cells in r²SCAN+rVV10 at one k-point, without spin. A cell counts as relaxed if no force is over 0.15 eV/Å. A learned potential proposes how the ions follow a strain or a field, and directions in which it slides are pinned. That can leave one cell's modulus a fifth too high. The moduli are Voigt's averages, an upper bound. Neighbours are counted within 0.4 Å of the sum of their covalent radii but not across four-membered rings, and their means are over the atoms. The mean bond length averages each kind of bond's median. The formation energy is from the elements' crystals and molecules, whose runs had their own cutoff and k-meshes, with no correction. The electrons' responses are plain r²SCAN's. The spectrum is of independent electrons on a finer mesh, with the empty bands raised by HSE06's shift. Tauc's line is fitted where α is 100,000 to 400,000 per cm. The index is at 1550 nm, from that spectrum alone. The index leaves out the defects' absorption, below the Tauc gap or under 0.25 eV in r²SCAN. A nearly gapless cell's index can be a fifth from the others'.", "check_against_measurements": {"summary": "Against measurements on chalcogenide films and glasses, this method's mean error, and its root-mean-square error in a change, were: density 3% low and 4% (32 cases, and 1 with no value); Young's modulus 14% low and 20% (32 cases); index 7% high and 11% (18 cases); dielectric constant κ 4% high and 24% (8 cases, and 2 with no value); Tauc gap 22% low and 29% (27 cases). Over amorphous materials of all sorts, they were 1% high and 2% for 50 bond lengths, and 1% high and 13% for 53 coordination numbers. Between like materials the Tauc gap did no better than predicting no change. There were too few cases to judge dielectric constant κ. No formation energy or thermal conductivity was compared.", "properties": {"density": {"bar": "met", "least_change_taken_as_resolved": "10%"}, "Young's modulus": {"bar": "missed, with an error in a change of 20%, against a bar of 13% and 44% for predicting no change", "least_change_taken_as_resolved": "22%"}, "refractive index": {"bar": "missed, with an error in a change of 11%, against a bar of 3.5% and 22% for predicting no change", "least_change_taken_as_resolved": "13%"}, "mean bond length": {"bar": "missed, with an error in a change of 2.7% among films, against a bar of 2% and 22% for predicting no change", "least_change_taken_as_resolved": "4%"}, "mean coordination number": {"bar": "missed, with an error in a change of 13% (15% among films), against a bar of 10% and 69% for predicting no change", "least_change_taken_as_resolved": "17%"}}, "failed": {"Tauc gap, between like materials": "an error in a change of 29%, against a bar of 9% and 24% for predicting no change"}}, "atoms_in_the_cell": {"Sb": 26, "Se": 23, "Te": 49}, "density_g_per_cm3": 5.616, "youngs_modulus_gpa": 20.11, "mean_coordination": 2.673, "mean_bond_length_angstrom": 2.833, "formation_energy_ev_per_atom": -0.024, "bulk_modulus_gpa": 17.82, "shear_modulus_gpa": 7.665, "failures": [], "structure_from_the_learned_potential": {"cubic_cell_side_angstrom": 14.819, "positions_angstrom": {"Sb": [[4.031, 5.47, 14.716], [2.527, 13.987, 7.11], [12.995, 5.137, 10.614], [13.629, 6.353, 14.514], [9.692, 0.572, 1.511], [11.274, 2.829, 13.396], [8.96, 4.895, 10.801], [3.928, 2.681, 7.793], [6.511, 8.943, 0.471], [9.028, 9.944, 3.607], [10.755, 1.366, 5.367], [2.714, 14.225, 1.018], [1.565, 8.641, 12.552], [7.284, 9.471, 7.865], [12.099, 3.826, 2.508], [12.493, 14.133, 8.766], [11.593, 9.513, 7.159], [7.948, 13.361, 10.494], [9.329, 6.261, 7.259], [12.768, 4.506, 6.486], [13.816, 12.351, 5.444], [13.661, 7.232, 3.52], [5.075, 10.839, 3.71], [3.627, 2.526, 4.151], [0.864, 11.463, 2.927], [4.449, 2.006, 13.103]], "Se": [[9.373, 11.367, 9.646], [8.621, 10.921, 6.111], [7.84, 12.195, 2.737], [10.953, 4.042, 9.262], [9.8, 3.137, 0.947], [8.559, 2.81, 12.319], [4.747, 11.517, 1.237], [5.132, 1.317, 5.948], [1.564, 1.542, 7.282], [3.74, 8.537, 11.034], [13.946, 9.812, 6.078], [11.685, 6.576, 1.96], [4.057, 7.971, 0.336], [0.354, 12.786, 7.81], [3.118, 4.579, 6.099], [11.559, 13.13, 6.56], [6.543, 8.659, 3.194], [12.878, 1.914, 6.806], [12.318, 1.093, 3.094], [9.501, 7.895, 9.252], [7.145, 7.411, 6.273], [0.65, 6.221, 12.381], [10.948, 7.677, 5.484]], "Te": [[5.713, 5.341, 12.427], [0.706, 10.151, 10.24], [0.033, 12.651, 11.478], [6.405, 1.491, 10.964], [11.645, 11.87, 3.202], [11.001, 5.782, 12.748], [7.073, 4.146, 8.266], [9.513, 9.069, 12.999], [14.122, 11.482, 13.999], [10.212, 4.097, 4.8], [12.674, 7.87, 9.308], [2.469, 2.283, 0.855], [6.347, 4.628, 1.324], [3.533, 8.027, 6.269], [0.33, 0.945, 12.498], [6.847, 9.016, 12.043], [2.743, 9.127, 3.781], [2.325, 2.518, 11.233], [6.104, 11.654, 12.482], [7.741, 1.284, 3.55], [9.672, 13.4, 13.096], [8.428, 1.466, 7.435], [14.548, 13.838, 1.444], [2.146, 11.151, 0.336], [3.595, 14.112, 13.148], [9.426, 10.578, 0.456], [4.329, 14.668, 9.722], [11.896, 14.74, 14.061], [4.508, 10.373, 7.362], [0.405, 7.339, 8.139], [13.881, 3.543, 0.021], [0.843, 7.174, 1.473], [13.251, 10.014, 1.942], [4.937, 5.009, 4.053], [0.083, 0.443, 3.881], [13.137, 2.161, 10.95], [14.527, 4.527, 4.249], [7.856, 13.641, 4.919], [0.339, 4.593, 8.439], [3.686, 5.386, 10.541], [5.089, 1.37, 1.835], [3.428, 11.121, 11.164], [9.94, 0.57, 9.548], [8.074, 6.552, 0.225], [6.155, 13.16, 8.265], [11.789, 11.973, 10.528], [5.474, 6.51, 8.605], [2.673, 13.675, 4.217], [7.606, 14.694, 14.471]]}}, "structure_relaxed_by_dft": {"cubic_cell_side_angstrom": 14.921, "positions_angstrom": {"Sb": [[4.224, 5.413, 0.165], [2.36, 13.864, 7.255], [12.994, 5.269, 10.565], [13.766, 6.585, 14.458], [9.83, 0.59, 1.433], [11.344, 2.995, 13.367], [8.929, 4.942, 10.786], [3.758, 2.532, 7.832], [6.644, 9.034, 0.483], [9.062, 10.105, 3.572], [10.869, 1.432, 5.329], [2.748, 14.235, 1.022], [1.754, 8.742, 12.69], [7.263, 9.571, 7.969], [12.223, 4.009, 2.418], [12.693, 14.189, 8.783], [11.38, 9.488, 7.391], [8.089, 13.366, 10.487], [9.206, 6.305, 7.21], [12.899, 4.579, 6.475], [13.654, 12.384, 5.388], [13.934, 7.264, 3.504], [5.235, 10.947, 3.787], [3.554, 2.562, 4.121], [0.974, 11.532, 3.161], [4.372, 1.823, 13.243]], "Se": [[9.563, 11.365, 9.794], [8.697, 10.955, 6.256], [7.766, 12.328, 2.92], [10.941, 4.235, 9.153], [9.925, 3.154, 0.904], [8.754, 2.85, 12.288], [4.88, 11.596, 1.299], [4.99, 1.278, 5.937], [1.415, 1.322, 7.408], [3.807, 8.478, 11.063], [13.631, 9.868, 5.875], [11.823, 6.722, 2.073], [4.237, 7.945, 0.19], [0.199, 12.596, 7.792], [2.936, 4.576, 6.208], [11.527, 13.281, 6.629], [6.701, 8.746, 3.24], [12.927, 1.996, 6.835], [12.548, 1.302, 2.982], [9.475, 8.006, 9.145], [6.965, 7.491, 6.396], [0.574, 6.382, 12.395], [10.941, 7.61, 5.664]], "Te": [[5.638, 4.927, 12.656], [0.864, 10.376, 10.45], [0.018, 12.8, 11.66], [6.5, 1.244, 11.027], [11.747, 12.09, 3.043], [11.043, 5.921, 12.738], [6.928, 4.034, 8.535], [9.893, 9.175, 13.446], [14.167, 11.371, 14.316], [10.326, 4.161, 4.752], [12.982, 8.084, 9.418], [2.494, 2.2, 0.743], [6.604, 4.822, 1.541], [3.317, 8.202, 6.257], [0.161, 1.084, 12.556], [7.328, 9.061, 12.219], [2.869, 9.148, 3.67], [2.308, 2.515, 11.377], [6.399, 11.646, 12.594], [7.764, 1.269, 3.513], [9.87, 13.457, 13.091], [8.561, 1.421, 7.322], [14.703, 13.855, 1.417], [2.295, 11.147, 0.572], [3.447, 14.006, 13.22], [9.238, 10.933, 0.577], [4.442, 14.752, 9.716], [11.992, 14.916, 14.085], [4.441, 10.479, 7.406], [0.404, 7.44, 7.93], [13.975, 3.78, 14.889], [0.89, 7.33, 1.383], [13.267, 10.082, 1.909], [4.788, 5.05, 4.29], [0.018, 0.571, 3.744], [13.161, 2.186, 10.872], [14.65, 4.509, 4.177], [8.031, 13.879, 5.092], [0.313, 4.685, 8.446], [3.686, 5.458, 10.793], [5.14, 1.419, 1.933], [3.561, 11.115, 11.383], [10.042, 0.519, 9.445], [8.328, 6.702, 0.352], [6.253, 13.17, 8.27], [11.991, 12.122, 10.692], [5.464, 6.456, 8.773], [2.664, 13.627, 4.318], [7.804, 14.824, 14.449]]}}, "run_times": ["melt and quench on a learned NEP in LAMMPS, and an anneal on PET-MAD-S 1.6, 6 runs (96 to 102 atoms): 891 to 1,245 s each on 4 vCPUs (AMD EPYC).", "r²SCAN+rVV10 relaxation in VASP, 6 runs (96 to 102 atoms): 844 to 2,745 s each on 16 vCPUs (AMD EPYC, Intel Xeon).", "a step, with no result, 4 runs: 112 to 13,425 s each on 16 vCPUs (AMD EPYC).", "r²SCAN+rVV10 elastic constants in VASP, 6 runs (96 to 102 atoms): 1,264 to 1,963 s each on 16 vCPUs (AMD EPYC, Intel Xeon).", "HSE06 levels in VASP, 4 runs (96 to 102 atoms): 188 to 273 s each on 16 vCPUs (AMD EPYC).", "r²SCAN optical spectrum in VASP, 4 runs (96 to 102 atoms): 709 to 1,176 s each on 16 vCPUs (AMD EPYC)."]}